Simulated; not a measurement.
{"formula": "Nb3As", "space_group": "P4_2/n", "property": "electric field gradients and quadrupole couplings", "method": {"name": "r²SCAN", "program": "dft", "known_error": "In our tests on 74 crystals, 83 quadrupole couplings of various elements lay typically 10% from the measured ones, and within 25% four times in five, though small ones can be far off."}, "notes": ["The gradients are for atoms at rest. Vzz is the tensor's principal value of largest size. A coupling is the size of eQVzz/h, for the isotope's tabulated quadrupole moment Q (Stone, IAEA, INDC(NDS)-0833, 2021). A site's number counts its element's sites in the structure's order."], "caution": "Some of these results are doubtful; see the notes after them.", "structure": {"origin_choice": 2, "cell": {"a": 10.307, "c": 5.229}, "sites": [["Nb", "8g", 0.0362, 0.5559, 0.2394], ["Nb", "8g", 0.1011, 0.2384, 0.0196], ["Nb", "8g", 0.1563, 0.6657, 0.7264], ["As", "8g", 0.0436, 0.2286, 0.521]], "relaxed_in": "r²SCAN", "starting_structure": "a measured one from the Crystallography Open Database"}, "values": {"sites": {"Nb1": {"Vzz_1e21_V_per_m2": -6.63, "asymmetry": 0.36, "isotope": "93Nb", "quadrupole_coupling_size_MHz": 51.3, "highest_NQR_line_MHz": 8.46}, "Nb2": {"Vzz_1e21_V_per_m2": -9.24, "asymmetry": 0.81, "isotope": "93Nb", "quadrupole_coupling_size_MHz": 71.5, "highest_NQR_line_MHz": 11.3}, "Nb3": {"Vzz_1e21_V_per_m2": -5.0, "asymmetry": 0.62, "isotope": "93Nb", "quadrupole_coupling_size_MHz": 38.7, "highest_NQR_line_MHz": 6.24}, "As": {"Vzz_1e21_V_per_m2": 5.69, "asymmetry": 0.5, "Vzz_axis": "at 66° to its shortest bond (to Nb)", "isotope": "75As", "quadrupole_coupling_size_MHz": 42.8, "highest_NQR_line_MHz": 22.3}}}, "ground_state": {"method": "r²SCAN", "program": "dft", "energy_above_hull_meV_per_atom": 0, "magnetic_order": "none"}, "notes_on_the_results": {"notes": ["By Löwdin's projections, As's p orbital along the axis of Vzz holds 1.19 electrons, and the two across it 1.23 each on average. These counts move charge from anions to cations, so they compare only between sites with like neighbours, and to about 0.03 electron. In our tests an imbalance of under 0.2 electron followed the gradient poorly.", "At Nb1, Nb2 and Nb3, a coarser mesh of k-points may change the gradient by up to a quarter, or by 0.04 × 10²¹ V/m² where it is small.", "Where the asymmetry is near 1, Vzz's sign and axis say little.", "The remaining notes are on the crystal's structure and ground state.", "Learned potentials relaxed some other structures of this formula and put them higher, and DFT didn't calculate them, so one may still be lower."]}, "run_times": {"this_property": ["r²SCAN single point with electric field gradients, 2 runs (32 atoms): 15 s (90 k-points) and 28 s (180 k-points) on 16 vCPUs (AMD EPYC).", "r²SCAN single point (32 atoms, 160 k-points): 45 s on 16 vCPUs (AMD EPYC).", "Together these used 23 vCPU-minutes."]}}